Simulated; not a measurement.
{"formula": "PdS", "space_group": "P4_2/m", "property": "a structure, formation energy and energy above competing phases from up to four learned potentials", "method": {"name": "a look by learned potentials, starting from the crystal as relaxed in r²SCAN", "program": "UPET 0.3.1; MACE 0.3.16; ASE 3.30", "run_in": "the learned potential PET-MAD", "as_run": ["Learned potentials relaxed the crystal again, with its symmetry kept, so the structure and all values here come from their relaxations and not from DFT's. They give no moments and no gap. This is PET-MAD's structure."], "in_general": "Up to four learned potentials, and not DFT, relax the crystal, its elements and its likeliest competing phases: PET-MAD 1.6 and PET-OMATPES, which learned r²SCAN, and PET-OMat and MACE-MPA-0, which learned PBE. The first that suits it gives the values. None has dispersion or tells magnetic orders apart. For nine in ten dense, nonmagnetic crystals, volume was within 1% of r²SCAN's, and energy above competing phases within 25 meV per atom. ASE relaxes each structure, and our own scripts compare their energies. A gas is taken as a solid, with a fixed correction to r²SCAN's gas in the potentials that learned that functional."}, "notes": ["potential | learned from | space group | volume (Å³ per atom) | formation energy (eV per atom) | height above the lowest mixture (meV per atom) | height above the formula's lowest other listed structure (meV per atom)", "Fixed settings of the potentials' relaxations of a crystal and its competing phases, unless a run says otherwise: BFGS moves the atoms and the cell together, in steps of up to 0.15 Å, until the forces are under 0.003 eV/Å or ten energies in a row lie within 0.04 meV per atom. It stops after 300 steps, or fewer in a cell of over 20 atoms, and has then settled only if its energy moved by under 2 meV per atom in the last fifth of those steps."], "structure": {"cell": {"a": 6.474, "c": 6.636}, "sites": [["Pd", "2c", 0, 0.5, 0], ["Pd", "2e", 0, 0, 0.25], ["Pd", "4j", 0.4681, 0.2573, 0], ["S", "8k", 0.193, 0.3079, 0.2287]], "relaxed_in": "r²SCAN", "starting_structure": "a measured one from the Crystallography Open Database"}, "values": {"volume_in_a_learned_potential_at_its_own_relaxed_structure_in_Å³_per_atom": 17.35, "formation_energy_in_a_learned_potential_at_its_own_relaxed_structures_in_eV_per_atom": -0.462, "energy_above_competing_phases_in_a_learned_potential_at_its_own_relaxed_structures_in_meV_per_atom": 13}, "notes_on_the_results": {"notes": ["Learned potentials relaxed the crystal again, with its symmetry kept, so the structure and all values here come from their relaxations and not from DFT's. They give no moments and no gap. This is PET-MAD's structure.", "Relaxed PdS: space group P4_2/m, 16 atoms in the primitive cell, 17.35 Å³ per atom, 6.63 g/cm³", "{\"group\": \"P4_2/m\", \"cell\": {\"a\": 6.454, \"c\": 6.665}, \"sites\": [[\"Pd\", \"2c\", 0, 0.5, 0], [\"Pd\", \"2e\", 0, 0, 0.25], [\"Pd\", \"4j\", 0.4677, 0.2582, 0], [\"S\", \"8k\", 0.1931, 0.309, 0.2289]]}", "Neighbours: Pd1 has 4 S at 2.32 Å [PdS₄ square, angles 82 to 98°]. Pd2 has 4 S at 2.36 Å [PdS₄ square]. Pd3 has 4 S (2 at 2.35 and 2 at 2.36 Å) [PdS₄ square, angles 80 to 101°]. S has 4 Pd (1 at 2.32, 1 at 2.35 and 2 at 2.36 Å). The shortest Pd–Pd distance is 3.15 Å.", "PET-MAD | r²SCAN | P4_2/m | 17.35 | −0.462 | −124 | 13", "PET-OMATPES | r²SCAN | P4_2/m | 17.38 | −0.458 | −119 | 14", "PET-OMat | PBE | P4_2/m | 17.68 | −0.368 | −93 | 17", "MACE-MPA-0 | PBE | P4_2/m | 18.00 | −0.350 | −79 | 49", "Each potential's energies are on its own scale. It relaxed the elements too, and the listed phases that were likeliest to compete: 5 compounds of other formulas and one other structure of this formula. In PET-MAD the energy above these competing phases is 13 meV per atom, which is the height above the lowest other listed structure.", "In PET-MAD, PET-OMATPES and PET-OMat, the lowest mixture is 55% Pd₇S₄ (structure by analogy, space group P2_12_12) and 45% PdS₂ (structure by analogy, space group P2_1/c), by atoms. In MACE-MPA-0, it is 55% Pd₇S₄ (structure by analogy, space group P2_12_12) and 45% PdS₂ (from the Materials Project, space group Pbca), by atoms. In each potential, the formula's lowest other listed structure is PdS (structure by analogy, space group P4_2/mmc).", "Relaxing the crystal took 11 steps in PET-MAD, 9 steps in PET-OMATPES (from PET-MAD's result), 11 steps in PET-OMat and 12 steps in MACE-MPA-0."]}, "run_times": {"this_calculation": ["The learned potentials MACE-MPA-0, PET-MAD, PET-OMat and PET-OMATPES, relaxation in each, 11 runs: from 19 s (16 atoms) to 1.9 min (32 atoms) on 4 vCPUs, summing to 6.7 min."]}}